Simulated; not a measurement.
{"subject": "A step of wet etching: the Si–Ge bond of Si(OH)₂–Ge on an edge of a ten-atom cage cut from silicon and capped with H, as on a (100) face, with Si elsewhere, attacked in water by H₂O₂, as an oxidant, with 3 further water molecules", "context": "The cluster is a free molecule that stands for one site of SiGe, with no lattice to hold it. The etchant is met in peroxide baths. Clusters and etchants are crossed systematically, so this needn't be a workable etch, and one step's rate isn't a film's etch rate.", "cluster_smiles": "O[Si:1]1(O)[SiH]2[SiH2][SiH]3[SiH2][SiH]([SiH2]2)[SiH2][GeH:2]1[SiH2]3", "etchant_smiles": "[OH:3][OH:4]", "numbered_atoms": "1 is the centre, 2 leaves it, and 3 or an atom like it attacks, and parts from 4. Protons on N, O, S and halogens are free to move, so the names are of the starting forms.", "total_charge": 0, "method": {"search": "A learned potential (OrbMol-v2), with a correction for the solvent that we fitted to DFT, searched at random for the complexes, intermediates and saddles, with protons passing directly or by way of the other molecules. It kept only paths on which the named etchant breaks the named bond, though a water may bind the centre too, and which leave the cluster's other bonds whole. So an attack by another of the molecules, on another bond or on a capping group may be faster. Most of that search ran on a quicker network that we taught to copy the potential, which then refined the lowest. All structures are closed shells, so no path by way of radicals, or of the solid's own electrons and holes, was searched.", "structures_and_vibrations": "B3LYP-D4 in PySCF, in a C-PCM continuum of water with SMD's radii (but at least 2 Å for metals), then converged the lowest candidates, followed each saddle downhill to both its ends by relaxations in short steps, and gave the vibrations, by differences of its forces. Its basis is def2-SVP on H to F, and def2-TZVP on heavier atoms without the main groups' f functions, with diffuse functions on N, chalcogens and halogens. Every structure, vibration and energy here is from DFT or beyond. ", "energies": "Final energies are single points by PySCF, in the def2-TZVPD basis with density fitting, in SMD's continuum of water at 25 °C, with SMD18's radii for Br and I and at least 2 Å for each metal. Elements past Kr have def2's scalar-relativistic core potentials, and there is no other relativity, no spin–orbit coupling and no counterpoise correction. The second continuum is C-PCM, with 1.2 times the van der Waals radii (1.32 Å for H, and at least 2.4 Å for metals) and no surface tensions. The values in a vacuum are on the same structures. There most ions with two or more negative charges don't bind their last electrons, which only the basis holds in.", "charges_and_bond_orders": "Charges, Wiberg's bond orders (both in intrinsic atomic orbitals) and frontier levels are ωB97M-V's in SMD. Atoms are numbered by their lines in that point's own structure, and angles are in degrees.", "free_energies": "A free energy adds to each method's energy the zero-point and thermal terms of a rigid rotor and harmonic oscillator, with Grimme's free-rotor entropy for soft modes, at 1 mol/L. Each state is the lowest arrangement that was found for it, with no symmetry number or entropy of conformers, so values are for one bond. Changes of conformer and of hydrogen bonds, the moves of protons away from an intermediate's centre or within the reactants' and products' complexes, and a metal's uptake of water are all taken to be fast.", "barriers_and_rates": "The barrier is the largest rise in free energy along the path, from the separate reactants, their complex, or any intermediate that is reached before that rise's top. B3LYP-D4, with estimated thermal terms, judges which minima off the path are so reached. But where such a minimum seemed deep enough to raise the barrier, and its way in lay within about 30 kJ/mol of that top, ωB97M-V at 25 °C settles it for all methods. Every method's barrier is along the path that is lowest by ωB97M-V, which needn't be its own lowest. Rates are Eyring's, with no tunnelling or recrossing. The continuum is that of pure water at 25 °C at every temperature, which is a rough stand-in for a hot or concentrated bath, and its own entropy is counted in the energy. Bringing molecules together costs a gas's entropy here, so a barrier from the separate reactants probably grows too fast with temperature, by roughly 15 kJ/mol in 100 K, and these rates give no reliable activation energy."}, "known_errors": "These calculations missed their check against measurements, in every method. On 31 measured rates of molecules in water, ωB97M-V's barriers are 13 kJ/mol (17%) off on average, which is over a hundredfold in rate. It orders 49 of 53 clearly different pairs of molecules' rates rightly, but its differences are about as far off as the measured ones are large. Against 19 etch rates of Si, Ge and their compounds, each taken as one site's barrier, it's 27 kJ/mol (30%) off, and orders only 16 of 21 clear pairs rightly, so it doesn't predict selectivities. Its 22 activation energies are 30 kJ/mol (51%) too low on average. No molecule tested an oxidation, fluoride's attack on Si, or any bond of Si or Ge but Si–O, and nothing tested HfO₂, ZrO₂, a low-k film or any III–V compound but AlN. For bonds of Ge, ωB97M-V rightly makes SiGe slower than Si in TMAH, but with a barrier 40 kJ/mol (46%) too high. That of Ge in H₂O₂ is 57 (83%) too high, which wrongly makes it slower than Si there, though it really etches far faster. In our oxidations by peroxides, ωB97M-V is on average 14 kJ/mol (about 12% of the barrier) above CCSD(T) at 100 highest saddles whose O–O is over 1.7 Å, by up to 49, but on average level with it at 292 shorter ones. So a barrier with a long O–O is probably too high, and its choice between two mechanisms with unlike O–O lengths is unreliable. The products' complex is the lowest oxidised form that was found, which may lie further steps beyond the last saddle. In our own tests, three new searches in place of the one, with an earlier and less thorough way of following them up, moved 102 barriers by 4 kJ/mol (6%) on average, 13 of them by over 10, and by at most 26. Converging and vibrating the structures again in a triple-zeta basis on every atom moved 21 smaller cases' barriers by 1.2 kJ/mol (1.4%) on average, and by at most 4. The forces leave out the grid's response. Adding it, on a finer grid, moved 34 structures' free energies by 0.3 kJ/mol on average (0.4% of a typical barrier), and by at most 3.", "separate_reactants": {"about": "The zero of every level is the cluster alone at 1 mol/L, and the etchant together with its waters at 1 mol/L, each in the continuum.", "cluster": {"centre": "Si2", "centre's_charge": 1.15, "centre's_neighbours": [{"atoms": "Si2–Ge11", "group": "GeH(Si)(Si), which leaves", "length_ang": 2.4, "bond_order": 0.89, "charge": -0.18}, {"atoms": "Si2–O1", "group": "OH", "length_ang": 1.663, "bond_order": 0.76, "charge": -0.9, "hydrogen_bonds_accepted": 0, "angle_from_the_leaving_atom": 110}, {"atoms": "Si2–O3", "group": "OH", "length_ang": 1.663, "bond_order": 0.76, "charge": -0.9, "hydrogen_bonds_accepted": 0, "angle_from_the_leaving_atom": 111}, {"atoms": "Si2–Si4", "group": "SiH(Si)(Si)", "length_ang": 2.342, "bond_order": 0.94, "charge": -0.01, "angle_from_the_leaving_atom": 111}], "highest_filled_eV": -8.875, "lowest_empty_eV": 0.431}, "etchant_with_its_waters": {"molecules": "H₂O₂ + 3 H₂O", "highest_filled_eV": -10.452}}, "mechanism": "oxidation in several steps", "lowest_path_found": [{"point": "the reactants' complex", "molecules": "GeSi₉H₁₆O₂ + H₂O₂ + 3 H₂O", "free_energy_at_25_C_kJ_per_mol": {"ωB97M-V": 15.3, "PBE0-D3(BJ)": 9.2, "r²SCAN-D4": 8.5, "LC-ωPBE-D3(BJ)": 15.2, "ωB97M-V in C-PCM": 20.9}, "energy_without_thermal_terms_by_ωB97M-V_kJ_per_mol": -50.9, "centre": "Si2", "centre's_charge": 1.16, "centre's_neighbours": [{"atoms": "Si2–Ge11", "group": "GeH(Si)(Si), which leaves", "length_ang": 2.408, "bond_order": 0.88, "charge": -0.2}, {"atoms": "Si2–O1", "group": "OH", "length_ang": 1.664, "bond_order": 0.72, "charge": -0.88, "hydrogen_bonds_accepted": 1, "angle_from_the_leaving_atom": 111}, {"atoms": "Si2–O3", "group": "OH", "length_ang": 1.647, "bond_order": 0.8, "charge": -0.92, "hydrogen_bonds_accepted": 0, "angle_from_the_leaving_atom": 110}, {"atoms": "Si2–Si4", "group": "SiH(Si)(Si)", "length_ang": 2.35, "bond_order": 0.92, "charge": -0.02, "angle_from_the_leaving_atom": 110}]}, {"point": "saddle 1", "what": "Between the two ends of its descents, Si2–O13 forms and H40 moves from O13 to O17.", "unstable_mode_per_cm": "571i", "that_mode_mostly_changes": ["O13–H40", "O17–H40"], "free_energy_at_25_C_kJ_per_mol": {"ωB97M-V": 58.7, "PBE0-D3(BJ)": 55.0, "r²SCAN-D4": 42.0, "LC-ωPBE-D3(BJ)": 64.1, "ωB97M-V in C-PCM": 62.8}, "energy_without_thermal_terms_by_ωB97M-V_kJ_per_mol": 3.0, "note": "By ωB97M-V, with the thermal terms, it lies under a neighbouring minimum, and so is no barrier from that side.", "centre": "Si2", "centre's_charge": 1.22, "centre's_neighbours": [{"atoms": "Si2–Ge11", "group": "GeH(Si)(Si), which leaves", "length_ang": 2.488, "bond_order": 0.76, "charge": -0.23}, {"atoms": "Si2–O1", "group": "OH", "length_ang": 1.702, "bond_order": 0.67, "charge": -0.85, "hydrogen_bonds_accepted": 1, "angle_from_the_leaving_atom": 94}, {"atoms": "Si2–O3", "group": "OH", "length_ang": 1.673, "bond_order": 0.73, "charge": -0.9, "hydrogen_bonds_accepted": 0, "angle_from_the_leaving_atom": 92}, {"atoms": "Si2–Si4", "group": "SiH(Si)(Si)", "length_ang": 2.37, "bond_order": 0.86, "charge": -0.05, "angle_from_the_leaving_atom": 100}, {"atoms": "Si2–O13", "group": "O(O)", "length_ang": 2.006, "bond_order": 0.34, "charge": -0.45, "hydrogen_bonds_accepted": 1, "angle_from_the_leaving_atom": 177}], "other_changing_bonds": [{"atoms": "O13–H40", "length_ang": 1.233, "bond_order": 0.4}, {"atoms": "O17–H40", "length_ang": 1.189, "bond_order": 0.44}]}, {"point": "intermediate 1", "what": "an adduct", "molecules": "GeSi₉H₁₇O₄⁻ + H₃O⁺ + 2 H₂O", "free_energy_at_25_C_kJ_per_mol": {"ωB97M-V": 60.6, "PBE0-D3(BJ)": 56.7, "r²SCAN-D4": 42.8, "LC-ωPBE-D3(BJ)": 70.3, "ωB97M-V in C-PCM": 69.3}, "energy_without_thermal_terms_by_ωB97M-V_kJ_per_mol": -2.3, "centre": "Si2", "centre's_charge": 1.27, "centre's_neighbours": [{"atoms": "Si2–Ge11", "group": "GeH(Si)(Si), which leaves", "length_ang": 2.533, "bond_order": 0.69, "charge": -0.26}, {"atoms": "Si2–O1", "group": "OH", "length_ang": 1.681, "bond_order": 0.72, "charge": -0.91, "hydrogen_bonds_accepted": 0, "angle_from_the_leaving_atom": 89}, {"atoms": "Si2–O3", "group": "OH", "length_ang": 1.71, "bond_order": 0.66, "charge": -0.86, "hydrogen_bonds_accepted": 1, "angle_from_the_leaving_atom": 92}, {"atoms": "Si2–Si4", "group": "SiH(Si)(Si)", "length_ang": 2.382, "bond_order": 0.83, "charge": -0.06, "angle_from_the_leaving_atom": 97}, {"atoms": "Si2–O13", "group": "O(O)", "length_ang": 1.854, "bond_order": 0.46, "charge": -0.51, "hydrogen_bonds_accepted": 1, "angle_from_the_leaving_atom": 178}]}, {"point": "saddle 2", "what": "Between the two ends of its descents, H37 moves from O15 to O3 and H41 moves from O17 to O15.", "unstable_mode_per_cm": "512i", "that_mode_mostly_changes": ["O15–H41", "O17–H41"], "free_energy_at_25_C_kJ_per_mol": {"ωB97M-V": 70.5, "PBE0-D3(BJ)": 68.0, "r²SCAN-D4": 51.5, "LC-ωPBE-D3(BJ)": 74.9, "ωB97M-V in C-PCM": 78.0}, "energy_without_thermal_terms_by_ωB97M-V_kJ_per_mol": 10.5, "centre": "Si2", "centre's_charge": 1.19, "centre's_neighbours": [{"atoms": "Si2–Ge11", "group": "GeH(Si)(Si), which leaves", "length_ang": 2.46, "bond_order": 0.8, "charge": -0.17}, {"atoms": "Si2–O1", "group": "OH", "length_ang": 1.7, "bond_order": 0.7, "charge": -0.92, "hydrogen_bonds_accepted": 0, "angle_from_the_leaving_atom": 138}, {"atoms": "Si2–O3", "group": "OH", "length_ang": 1.782, "bond_order": 0.54, "charge": -0.87, "hydrogen_bonds_accepted": 1, "angle_from_the_leaving_atom": 88}, {"atoms": "Si2–Si4", "group": "SiH(Si)(Si)", "length_ang": 2.36, "bond_order": 0.87, "charge": -0.05, "angle_from_the_leaving_atom": 108}, {"atoms": "Si2–O14", "group": "O(O)", "length_ang": 1.857, "bond_order": 0.49, "charge": -0.53, "hydrogen_bonds_accepted": 1, "angle_from_the_leaving_atom": 80}], "other_changing_bonds": [{"atoms": "O3–H37", "length_ang": 1.562, "bond_order": 0.18}, {"atoms": "O15–H37", "length_ang": 1.023, "bond_order": 0.66}, {"atoms": "O15–H41", "length_ang": 1.238, "bond_order": 0.39}, {"atoms": "O17–H41", "length_ang": 1.182, "bond_order": 0.44}]}, {"point": "intermediate 2", "what": "an adduct", "molecules": "GeSi₉H₁₈O₄ + 3 H₂O", "free_energy_at_25_C_kJ_per_mol": {"ωB97M-V": 45.4, "PBE0-D3(BJ)": 52.0, "r²SCAN-D4": 43.4, "LC-ωPBE-D3(BJ)": 51.4, "ωB97M-V in C-PCM": 46.6}, "energy_without_thermal_terms_by_ωB97M-V_kJ_per_mol": -14.9, "centre": "Si2", "centre's_charge": 1.13, "centre's_neighbours": [{"atoms": "Si2–Ge11", "group": "GeH(Si)(Si), which leaves", "length_ang": 2.413, "bond_order": 0.87, "charge": -0.14}, {"atoms": "Si2–O1", "group": "OH", "length_ang": 1.695, "bond_order": 0.7, "charge": -0.86, "hydrogen_bonds_accepted": 1, "angle_from_the_leaving_atom": 127}, {"atoms": "Si2–O3", "group": "OH₂", "length_ang": 2.002, "bond_order": 0.35, "charge": -0.72, "hydrogen_bonds_accepted": 0, "angle_from_the_leaving_atom": 88}, {"atoms": "Si2–Si4", "group": "SiH(Si)(Si)", "length_ang": 2.356, "bond_order": 0.9, "charge": -0.03, "angle_from_the_leaving_atom": 113}, {"atoms": "Si2–O14", "group": "O(O)", "length_ang": 1.785, "bond_order": 0.55, "charge": -0.56, "hydrogen_bonds_accepted": 0, "angle_from_the_leaving_atom": 86}], "imaginary_modes_counted_as_real_per_cm": ["8i"]}, {"point": "saddle 3", "what": "Between the two ends of its descents, Ge11–O14 forms, Si2–Ge11 breaks, O13–O14 breaks, H35 moves from O16 to O13, H38 moves from O17 to O16 and H41 moves from O1 to O17.", "unstable_mode_per_cm": "361i", "that_mode_mostly_changes": ["O13–O14", "Ge11–O14"], "free_energy_at_25_C_kJ_per_mol": {"ωB97M-V": 80.8, "PBE0-D3(BJ)": 67.5, "r²SCAN-D4": 35.8, "LC-ωPBE-D3(BJ)": 102.1, "ωB97M-V in C-PCM": 83.4}, "energy_without_thermal_terms_by_ωB97M-V_kJ_per_mol": 25.7, "centre": "Si2", "centre's_charge": 1.3, "centre's_neighbours": [{"atoms": "Si2–Ge11", "group": "GeH(Si)(Si), which leaves", "length_ang": 2.579, "bond_order": 0.6, "charge": -0.17}, {"atoms": "Si2–O1", "group": "OH₂", "length_ang": 1.841, "bond_order": 0.43, "charge": -0.72, "hydrogen_bonds_accepted": 0, "angle_from_the_leaving_atom": 164}, {"atoms": "Si2–O3", "group": "OH", "length_ang": 1.675, "bond_order": 0.71, "charge": -0.9, "hydrogen_bonds_accepted": 0, "angle_from_the_leaving_atom": 96}, {"atoms": "Si2–Si4", "group": "SiH(Si)(Si)", "length_ang": 2.364, "bond_order": 0.86, "charge": -0.07, "angle_from_the_leaving_atom": 98}, {"atoms": "Si2–O14", "group": "O(O)", "length_ang": 1.694, "bond_order": 0.69, "charge": -0.56, "hydrogen_bonds_accepted": 0, "angle_from_the_leaving_atom": 71}], "other_changing_bonds": [{"atoms": "O1–H41", "length_ang": 1.023, "bond_order": 0.65}, {"atoms": "Ge11–O14", "length_ang": 2.584, "bond_order": 0.14}, {"atoms": "O13–O14", "length_ang": 1.61, "bond_order": 0.82}, {"atoms": "O17–H41", "length_ang": 1.557, "bond_order": 0.18}]}, {"point": "the products' complex", "molecules": "GeSi₉H₁₆O₃ + 4 H₂O", "free_energy_at_25_C_kJ_per_mol": {"ωB97M-V": -434.8, "PBE0-D3(BJ)": -417.0, "r²SCAN-D4": -431.8, "LC-ωPBE-D3(BJ)": -425.9, "ωB97M-V in C-PCM": -436.5}, "energy_without_thermal_terms_by_ωB97M-V_kJ_per_mol": -499.0, "centre": "Si2", "centre's_charge": 1.53, "centre's_neighbours": [{"atoms": "Si2–Ge11", "group": "GeH(O)(Si)(Si), which leaves", "length_ang": 3.235, "bond_order": 0, "charge": 0.49}, {"atoms": "Si2–O1", "group": "OH", "length_ang": 1.644, "bond_order": 0.77, "charge": -0.93, "hydrogen_bonds_accepted": 0}, {"atoms": "Si2–O3", "group": "OH", "length_ang": 1.638, "bond_order": 0.79, "charge": -0.93, "hydrogen_bonds_accepted": 0}, {"atoms": "Si2–Si4", "group": "SiH(Si)(Si)", "length_ang": 2.341, "bond_order": 0.89, "charge": -0.05}, {"atoms": "Si2–O13", "group": "O(Ge)", "length_ang": 1.647, "bond_order": 0.72, "charge": -0.96, "hydrogen_bonds_accepted": 1}]}], "barrier": {"at_25_C_kJ_per_mol": {"ωB97M-V": 80.8, "PBE0-D3(BJ)": 68.0, "r²SCAN-D4": 51.5, "LC-ωPBE-D3(BJ)": 102.1, "ωB97M-V in C-PCM": 83.4}, "range_over_the_methods_kJ_per_mol": 50.6, "that_range_as_percent_of_ωB97M-V's_barrier": 63, "by_ωB97M-V_it_runs": "from the separate reactants to saddle 3", "its_parts_by_ωB97M-V_kJ_per_mol": {"energy_in_a_vacuum": -27.4, "the_continuum": 53.1, "zero_point_energy": 1.0, "thermal_enthalpy": 0.3, "minus_T_times_entropy": 53.7}, "the_same_rise_by_the_structures'_B3LYP-D4_kJ_per_mol": 73.3}, "rates": [{"celsius": 25, "barrier_by_ωB97M-V_kJ_per_mol": 80.8, "log10_of_the_rate_per_second_with_1_mol_per_L_of_etchant": {"ωB97M-V": -1.4, "PBE0-D3(BJ)": 0.9, "r²SCAN-D4": 3.8, "LC-ωPBE-D3(BJ)": -5.1, "ωB97M-V in C-PCM": -1.8}, "log10_of_the_dilute_rate_constant_from_the_separate_reactants_by_ωB97M-V_L_per_mol_s": -1.4}, {"celsius": 80, "barrier_by_ωB97M-V_kJ_per_mol": 91.5, "log10_of_the_rate_per_second_with_1_mol_per_L_of_etchant": {"ωB97M-V": -0.7, "PBE0-D3(BJ)": 1.0, "r²SCAN-D4": 3.4, "LC-ωPBE-D3(BJ)": -3.8, "ωB97M-V in C-PCM": -1.1}}], "net_reaction": {"about": "That bond's reaction with the neutral reagent, between separate molecules in the continuum with no explicit water, each at 1 mol/L but for water, which is pure. The path's own products may differ from these, as by taking up water. Against eight measured equilibria, ωB97M-V's net reactions are 28 kJ/mol (109%) too favourable for the four in which HF replaces a borate's OH, and 6 (47%) off on average for the rest.", "smiles": "OO + O[Si]1(O)[SiH]2[SiH2][SiH]3[SiH2][SiH]([SiH2]2)[SiH2][GeH]1[SiH2]3 >> O + O[Si]1(O)[O][GeH]2[SiH2][SiH]3[SiH2][SiH]([SiH2][SiH]1[SiH2]3)[SiH2]2", "free_energy_at_25_C_kJ_per_mol": {"ωB97M-V": -446.6, "PBE0-D3(BJ)": -424.8, "r²SCAN-D4": -439.1, "LC-ωPBE-D3(BJ)": -438.0, "ωB97M-V in C-PCM": -444.9}, "energy_without_thermal_terms_by_ωB97M-V_kJ_per_mol": -463.1}, "other_saddles_or_held_points": {"about": "These are the structures' own B3LYP-D4 energies, with no thermal terms, above the reactants' complex. None is on the paths above.", "list": [{"between": ["the products' complex", "intermediate 1"], "is_a_saddle": true, "energy_kJ_per_mol": 80.4, "changing_bonds_ang": ["Si–Ge 2.60", "Ge–O 2.75", "O–O 1.50", "O–H 2.49"]}]}, "starts_in_the_search": 8418, "series": ["M(OH)₂–M′ in a ten-atom cage, as on a (100) face, in which what changes is the elements", "Si(OH)₂–Ge on an edge of a ten-atom cage cut from silicon and capped with H, as on a (100) face, with Si elsewhere with each etchant"], "structures_ang": {"the separate cluster": ["O 2.396 -1.048 -2.482", "Si 1.957 0.126 -1.388", "O 2.993 1.426 -1.440", "Si -0.138 0.924 -2.066", "Si -0.821 2.575 -0.543", "Si -0.976 1.686 1.625", "Si -2.504 -0.097 1.616", "Si -1.804 -1.776 0.129", "Si -1.653 -0.868 -2.031", "Si 0.284 -2.594 0.819", "Ge 1.867 -0.798 0.825", "Si 1.120 0.905 2.333", "H 3.134 -1.639 -2.262", "H 3.863 1.353 -1.016", "H -0.049 1.498 -3.440", "H 0.149 3.705 -0.560", "H -2.150 3.110 -0.949", "H -1.461 2.748 2.555", "H -3.848 0.401 1.209", "H -2.624 -0.662 2.989", "H -2.806 -2.882 0.126", "H -1.213 -1.916 -2.994", "H -2.998 -0.393 -2.458", "H 0.743 -3.668 -0.104", "H 0.164 -3.183 2.181", "H 3.261 -1.318 1.254", "H 2.102 2.024 2.358", "H 1.012 0.361 3.715"], "the reactants' complex": ["O 0.213 -1.512 2.005", "Si 0.480 -1.343 0.372", "O 0.417 -2.855 -0.278", "Si 2.622 -0.476 -0.058", "Si 2.984 -0.543 -2.377", "Si 1.362 0.738 -3.491", "Si 1.562 2.959 -2.755", "Si 1.177 3.092 -0.442", "Si 2.715 1.742 0.709", "Si -1.000 2.346 0.002", "Ge -1.193 0.052 -0.655", "Si -0.797 -0.055 -3.017", "O -2.800 -2.809 2.203", "O -1.688 -3.128 3.061", "O -2.118 -3.719 -0.297", "O -0.551 0.578 3.523", "O -3.113 -0.205 2.698", "H 0.010 -0.706 2.548", "H -0.496 -3.254 -0.337", "H 3.654 -1.293 0.645", "H 2.936 -1.955 -2.847", "H 4.334 -0.003 -2.702", "H 1.614 0.681 -4.961", "H 2.928 3.466 -3.070", "H 0.582 3.825 -3.469", "H 1.333 4.507 0.008", "H 4.090 2.281 0.517", "H 2.414 1.780 2.168", "H -1.980 3.173 -0.755", "H -1.304 2.503 1.451", "H -2.623 -0.459 -0.353", "H -1.795 0.771 -3.754", "H -0.935 -1.460 -3.492", "H -2.956 -1.833 2.378", "H -0.937 -2.624 2.647", "H -2.603 -3.216 -0.968", "H -2.432 -3.359 0.569", "H -0.248 1.466 3.276", "H -0.348 0.488 4.468", "H -3.272 0.221 1.841", "H -2.237 0.137 2.990"], "saddle 1": ["O 2.372 1.001 -0.969", "Si 1.370 1.113 0.403", "O 1.997 1.928 1.723", "Si -0.972 0.777 0.274", "Si -1.538 -0.965 -1.196", "Si -0.799 -3.040 -0.390", "Si -1.798 -3.435 1.699", "Si -1.189 -1.768 3.236", "Si -1.865 0.314 2.398", "Si 1.141 -1.694 3.453", "Ge 2.053 -1.097 1.321", "Si 1.527 -2.933 -0.131", "O 0.904 2.891 -0.400", "O 2.074 3.710 -0.680", "O 1.350 0.999 -3.529", "O -2.709 2.464 -2.839", "O -0.107 2.987 -2.594", "H 3.070 0.330 -0.934", "H 1.902 2.894 1.704", "H -1.709 1.987 -0.197", "H -0.951 -0.711 -2.542", "H -3.020 -0.988 -1.359", "H -1.200 -4.120 -1.341", "H -3.281 -3.465 1.552", "H -1.377 -4.770 2.214", "H -1.862 -2.025 4.544", "H -1.467 1.391 3.349", "H -3.351 0.354 2.287", "H 1.501 -0.682 4.487", "H 1.653 -3.010 3.932", "H 3.605 -1.152 1.494", "H 2.152 -2.735 -1.471", "H 2.030 -4.236 0.392", "H -3.187 3.157 -3.321", "H 2.668 3.055 -1.104", "H 1.759 0.900 -2.636", "H 0.819 0.196 -3.651", "H 0.362 2.241 -3.076", "H -3.152 2.410 -1.976", "H 0.318 2.926 -1.485", "H -1.089 2.802 -2.643"], "intermediate 1": ["O 2.495 2.124 -0.309", "Si 1.250 1.103 -0.793", "O 1.400 0.408 -2.348", "Si -0.741 0.915 0.499", "Si -1.825 -1.145 0.188", "Si -0.614 -2.931 1.107", "Si -0.311 -2.537 3.402", "Si 0.886 -0.547 3.748", "Si -0.318 1.221 2.791", "Si 2.944 -0.647 2.636", "Ge 2.490 -0.823 0.290", "Si 1.472 -2.984 0.045", "O 0.325 2.481 -1.619", "O 1.084 3.138 -2.692", "O -3.995 1.709 -1.693", "O -1.771 2.023 -2.988", "O -0.821 -0.199 -3.804", "H 2.389 3.049 -0.585", "H 2.049 -0.305 -2.441", "H -1.766 1.954 0.170", "H -2.039 -1.389 -1.268", "H -3.175 -1.076 0.819", "H -1.376 -4.202 0.921", "H 0.425 -3.681 4.014", "H -1.635 -2.451 4.082", "H 1.044 -0.311 5.214", "H 0.424 2.499 2.993", "H -1.629 1.367 3.488", "H 3.752 -1.787 3.161", "H 3.710 0.597 2.940", "H 3.899 -0.996 -0.371", "H 1.262 -3.310 -1.397", "H 2.295 -4.090 0.616", "H -0.991 2.252 -2.348", "H 1.353 2.373 -3.239", "H -3.869 1.884 -0.746", "H -4.682 2.334 -1.976", "H -2.634 1.917 -2.459", "H -1.505 1.103 -3.370", "H -1.271 -0.953 -3.390", "H 0.019 -0.083 -3.290"], "saddle 2": ["O 1.079 -2.632 -1.256", "Si 0.317 -1.261 -0.602", "O -0.297 -2.261 0.739", "Si -1.714 -0.723 -1.677", "Si -1.525 1.383 -2.693", "Si -1.101 3.060 -1.106", "Si -2.867 3.065 0.443", "Si -3.016 0.985 1.527", "Si -3.454 -0.644 -0.107", "Si -0.991 0.581 2.644", "Ge 0.800 0.493 1.054", "Si 0.895 2.670 0.065", "O 1.662 -0.596 -2.987", "O 1.411 -0.145 -1.605", "O 1.631 -2.778 2.379", "O 3.886 -0.576 -0.568", "O 3.715 -2.476 1.190", "H 1.512 -2.439 -2.103", "H -0.622 -3.130 0.451", "H -2.091 -1.718 -2.731", "H -2.761 1.743 -3.447", "H -0.416 1.360 -3.695", "H -1.056 4.387 -1.791", "H -4.152 3.359 -0.255", "H -2.653 4.147 1.446", "H -4.147 1.031 2.501", "H -4.753 -0.307 -0.760", "H -3.628 -1.976 0.540", "H -1.086 -0.682 3.430", "H -0.785 1.684 3.628", "H 2.111 0.283 1.859", "H 2.064 2.816 -0.845", "H 1.022 3.738 1.101", "H 1.077 -0.009 -3.500", "H 3.002 -0.347 -0.960", "H 1.580 -2.132 3.104", "H 0.834 -2.585 1.766", "H 4.195 0.240 -0.144", "H 3.735 -1.715 0.508", "H 3.904 -3.296 0.704", "H 2.684 -2.596 1.754"], "intermediate 2": ["O 1.917 -2.008 -1.001", "Si 0.947 -0.648 -0.715", "O 0.193 -1.730 0.792", "Si -1.204 -0.512 -1.666", "Si -1.301 1.552 -2.781", "Si -0.906 3.333 -1.301", "Si -2.560 3.270 0.366", "Si -2.446 1.239 1.541", "Si -2.847 -0.497 0.009", "Si -0.337 1.107 2.562", "Ge 1.372 1.109 0.883", "Si 1.195 3.207 -0.256", "O 1.858 -0.248 -3.220", "O 1.781 0.392 -1.902", "O 1.877 -2.232 2.755", "O -0.920 -3.987 -0.060", "O 3.799 -2.699 0.899", "H 2.436 -1.933 -1.818", "H -0.199 -2.607 0.515", "H -1.499 -1.612 -2.632", "H -2.638 1.757 -3.409", "H -0.300 1.590 -3.888", "H -1.023 4.621 -2.049", "H -3.907 3.416 -0.256", "H -2.375 4.412 1.307", "H -3.511 1.228 2.588", "H -4.190 -0.256 -0.596", "H -2.918 -1.808 0.712", "H -0.250 -0.096 3.433", "H -0.181 2.299 3.445", "H 2.765 0.984 1.550", "H 2.288 3.392 -1.249", "H 1.286 4.338 0.713", "H 1.358 0.378 -3.775", "H 3.156 -2.513 0.174", "H 2.081 -1.421 3.247", "H 0.811 -1.919 1.565", "H -1.831 -4.049 0.269", "H -0.488 -4.800 0.248", "H 4.033 -3.634 0.799", "H 2.678 -2.414 2.200"], "saddle 3": ["O 0.981 -2.796 -0.326", "Si -0.220 -1.520 0.239", "O -1.425 -2.543 -0.318", "Si 0.506 0.108 -1.314", "Si 1.610 1.934 -0.334", "Si 0.174 3.231 0.987", "Si -1.566 4.030 -0.372", "Si -2.753 2.239 -1.317", "Si -1.286 0.930 -2.593", "Si -3.601 0.876 0.386", "Ge -1.763 -0.023 1.663", "Si -0.711 1.873 2.678", "O 1.609 -2.422 2.239", "O 0.329 -1.529 1.841", "O 0.435 -3.988 -2.583", "O 3.842 -0.943 1.792", "O 3.483 -2.219 -0.566", "H 0.739 -3.268 -1.188", "H -2.341 -2.272 -0.172", "H 1.464 -0.498 -2.290", "H 2.178 2.779 -1.424", "H 2.759 1.464 0.491", "H 0.930 4.387 1.554", "H -2.492 4.875 0.435", "H -1.006 4.891 -1.452", "H -3.844 2.768 -2.190", "H -2.033 -0.210 -3.197", "H -0.736 1.742 -3.716", "H -4.392 -0.230 -0.230", "H -4.538 1.651 1.250", "H -2.439 -0.822 2.818", "H -1.666 2.670 3.502", "H 0.389 1.436 3.585", "H 1.391 -2.511 3.183", "H 3.001 -1.389 2.064", "H 0.564 -4.949 -2.527", "H -0.501 -3.877 -2.817", "H 3.731 -1.674 0.226", "H 3.617 -0.003 1.714", "H 3.606 -1.638 -1.333", "H 1.975 -2.558 -0.389"], "the products' complex": ["O 0.534 -1.690 -1.511", "Si 0.559 -1.422 0.110", "O 1.738 -2.272 0.867", "Si -1.503 -2.075 1.005", "Si -2.073 -0.716 2.835", "Si -2.649 1.494 2.268", "Si -4.197 1.535 0.501", "Si -3.375 0.335 -1.344", "Si -3.117 -1.900 -0.684", "Si -1.390 1.333 -2.105", "Ge 0.176 1.759 -0.330", "Si -0.792 2.767 1.615", "O 0.830 0.180 0.380", "O 4.350 0.028 -1.007", "O 3.311 0.817 1.366", "O 2.342 -0.230 -2.867", "O 4.053 -2.628 -0.447", "H 1.191 -1.185 -2.065", "H 2.609 -2.419 0.405", "H -1.439 -3.489 1.475", "H -3.248 -1.313 3.531", "H -0.946 -0.691 3.810", "H -3.262 2.132 3.471", "H -5.481 0.921 0.941", "H -4.472 2.948 0.119", "H -4.369 0.409 -2.455", "H -2.727 -2.743 -1.847", "H -4.441 -2.383 -0.198", "H -1.731 2.692 -2.615", "H -0.761 0.568 -3.211", "H 1.454 2.461 -0.839", "H 0.244 2.819 2.682", "H -1.217 4.157 1.294", "H 2.387 0.582 1.110", "H 5.191 0.457 -1.224", "H 4.049 0.418 -0.144", "H 3.289 1.772 1.529", "H 2.722 -0.689 -3.631", "H 3.097 -0.098 -2.244", "H 4.296 -1.696 -0.674", "H 4.767 -2.944 0.128"]}, "run_times": ["search by a learned potential (OrbMol-v2) plus a model of solvation (41 atoms): 1,480 s on 32 vCPUs (Intel Xeon).", "convergence of saddles, with the descents to their ends, by B3LYP-D4 in C-PCM water, in PySCF, 4 runs (41 atoms): 3,146 to 9,544 s each on 32 vCPUs (AMD EPYC, Intel Xeon).", "relaxation of the lowest candidates by B3LYP-D4 in C-PCM water, in PySCF, 4 runs (41 atoms): 1,528 to 2,424 s each on 32 vCPUs (AMD EPYC, Intel Xeon).", "vibrations by B3LYP-D4 in C-PCM water, in PySCF, 23 runs (28 to 41 atoms): 830 to 2,594 s each on 32 vCPUs (AMD EPYC, Intel Xeon).", "def2-TZVPD single points in PySCF, in four functionals in SMD water, and in ωB97M-V also in C-PCM and a vacuum, 8 runs (41 atoms): 1,006 to 2,798 s each on 16 vCPUs (AMD EPYC, Intel Xeon).", "search by a learned potential (OrbMol-v2) plus a model of solvation, 3 runs (13 to 29 atoms): 121 to 592 s each on 16 vCPUs (AMD EPYC).", "relaxation of the lowest candidates by B3LYP-D4 in C-PCM water, in PySCF, 2 runs (28 to 29 atoms): 655 to 1,088 s each on 16 vCPUs (AMD EPYC).", "relaxation of the lowest candidates by B3LYP-D4 in C-PCM water, in PySCF, 3 runs (3 to 13 atoms): 17 to 130 s each on 4 vCPUs (AMD EPYC).", "vibrations by B3LYP-D4 in C-PCM water, in PySCF, 3 runs (3 to 13 atoms): 7 to 184 s each on 4 vCPUs (AMD EPYC, Intel Xeon).", "search by a learned potential (OrbMol-v2) plus a model of solvation, 2 runs (3 to 4 atoms): 10 to 60 s each on 4 vCPUs (AMD EPYC).", "def2-TZVPD single points in PySCF, in four functionals in SMD water, and in ωB97M-V also in C-PCM and a vacuum, 2 runs (28 to 29 atoms): 785 to 1,087 s each on 8 vCPUs (Intel Xeon).", "def2-TZVPD single points in PySCF, in four functionals in SMD water, and in ωB97M-V also in C-PCM and a vacuum, 3 runs (3 to 13 atoms): 18 to 108 s each on 4 vCPUs (AMD EPYC, Intel Xeon)."]}